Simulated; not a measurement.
{"property": "capture of carriers at a defect's level", "host": "monoclinic HfO₂", "formula": "HfO2", "space_group": "P2_1/c", "defect": "Ca on a site of Hf", "symbol": "Ca_Hf", "level": "(0/-1)", "series": ["Capture at the levels of Ca_Hf in monoclinic HfO₂", "Capture at the (0/-1) level of Ca_Hf in monoclinic HfO₂, alone and with a neighbouring defect", "Capture at the (0/-1) level of defects on a site of Hf in monoclinic HfO₂", "Capture at the (0/-1) level of Ca on a cation's site, in several hosts"], "method": "Every value is calculated by DFT, and not measured, in our plane-wave PAW DFT code. Each is under its method's name: the screened hybrid HSE06; DD-r²SCAN, which is r²SCAN with a share of 1/ε∞ = 0.22 of unscreened exact exchange; the middle-range hybrid HISS; or plain r²SCAN, whose gap is too narrow. The cell has 144 sites, on r²SCAN's lattice, with one mean-value k-point and smooth cutoffs centred on 510 eV (HSE06 and HISS) and 540 eV (DD-r²SCAN and r²SCAN). Each charge's start came from a search of many sites, shapes and spins in r²SCAN and HSE06, on an earlier build. HSE06 relaxed those starts. To find two states that a downhill path joins, one charge's structure is then given the other charge and relaxed. Each method relaxed both states at those spins, and followed each along the line through the minima, with closed shells kept unpolarised. Lower electronic states were searched for at both minima's structures, and not at the other points. The points take a looser SCF tolerance than the default, which moved a test's energy by under 0.2 meV. Where the carrier leaves its orbital on the defect, the difference of the two curves is extended as a straight line. Levels have Kumagai and Oba's correction (Phys. Rev. B 89, 195205), and count from that method's own band edges. The ions beyond the cell are added, as a second vibration that a point charge displaces, to the relaxation energies, Huang–Rhys factors, light, barriers and cross-sections. Cross-sections follow Alkauskas, Yan and Van de Walle (Phys. Rev. B 90, 075202), on each method's anharmonic curves. All take HSE06's electron–phonon coupling with the bands within 26 meV of the edge, uncorrected for the cell's charge, and a point charge's Sommerfeld factor at HSE06's harmonic mean mass. That analysis is by our own code. There is no spin–orbit coupling, dispersion term, vibrational entropy or narrowing of the gap by vibrations.", "lab_check": {"result": "This kind missed most of the marks that were set before it was compared with measurements. Only its levels passed. The figures are HSE06's, mostly for Si, Ge and GaN, and no gate oxide or silicon nitride was checked.", "levels": "Passed in HSE06 and DD-r²SCAN, and missed in the other two. 55 of 57 were found, and missed by 0.13 eV on average (10% of the gap), and by up to 0.67. DD-r²SCAN's missed by 0.13, HISS's by 0.18 and r²SCAN's by 0.28. Differences within a host missed by 0.14 eV, which is 90% of their mean size, though those over 0.2 eV had the right sign in 93% of pairs. The only three in oxides (Ga₂O₃ and ZnO) were all about 0.4 eV too shallow (34 to 71% of their depth). HSE06's gaps of GaN and AlN are 8% too narrow, and the other hybrids' 5 to 16% too wide. Oxides' gaps may be further off.", "relaxation_energies": "Missed. 20 were too large by 0.17 eV on average (53% of the measured mean), as an offset and not a factor, and the other hybrids' were larger still. In GaN about 0.07 eV of that comes from how the measured ones are defined. Changes within a host were good to 28%, and those over 0.1 eV had the right sign in 96% of pairs. Ten phonon energies were 37% too low, largely as they leave out the ions beyond the cell.", "light": "Missed. All 16 energies were too low, by 0.45 eV on average (17%; DD-r²SCAN's missed by 12% and HISS's by 11%) and by up to 1.3 in ZnO, though changes over 0.2 eV within a host all had the right sign. Ten widths in GaN were within 11% on average, but their order was unreliable.", "cross_sections": "Missed badly. 30 of 44 got a value. The 16 that release under three times their relaxation energy were off by a median factor of 10, and by up to 10⁵. The other 14 were off by a median factor of about 6,000, and by up to 10¹⁰ or more, nearly all too low, as were all 7 at attractive centres.", "barriers": "Missed. The cross-sections' own had a value for only 11, which missed by 0.02 eV on average, or as much as their size. Of the 16 classical barriers on the curves, 8 were under 0.1 eV, and the rest were 0.12 to 2.3 eV. So a high barrier or a small cross-section here doesn't show that the real capture is slow."}, "known_error": "A random sample, of 69 levels of 25 defects, was repeated in HSE06 in a cell about twice as large, at one k-point. In gaps over 2 eV the levels moved by 0.3% of the gap on average, the relaxation energies by 1.5% of their mean and the barriers by 5% of theirs. In narrower gaps those were 1.3%, 7% and 27%, the last mostly in a few cases. Cross-sections typically moved under twofold, but at worst by over 10⁵ (in Ge). By the later, fuller set of those repeats, about one in nine distances between the minima, and one in seven Huang–Rhys factors, moved by 10% or more. Searching 26 crossings in all coordinates changed their barriers by about 20% of their mean, and lowered 5 by over 0.1 eV. In a small cell, VASP's HSE06 repeated 172 sums of the two relaxation energies to 0.3% of their mean in the wider gaps, and to 0.5% in the narrower. In one more it ended in another electronic state, and was 55% higher. A barrier that rests on an extended curve is rough. Searching 61 defects again, with three times the random moves, found a lower state at 7 of their 183 stable charges (4%).", "definitions": "Q is the mass-weighted distance along the straight line from the higher charge's minimum (x = 0) to the lower's (x = 1). A charge's relaxation energy is its energy at the other's structure above its own minimum. Its phonon energy is from the cell's curvature along Q about that minimum, and its Huang–Rhys factor counts the phonons in its relaxation. A barrier on the curves is the least classical energy at which the two states meet, with the carrier at its band's edge. Tunnelling or a crossing off the line can make a real activation energy far lower, and a repulsive centre's field adds to it. Marcus's is (released − λ)²/4λ, for the mean relaxation energy λ, where the two are within twofold. A capture is inverted if it releases more than the final charge's relaxation energy. Light's energies are vertical ones, between the level and that band's edge. They're given where they lie in the gap and both charges keep the carrier on the defect, and don't show that it glows. A width is at half height, for a Gaussian. It takes one vibration along the line for all those in the cell, and so is narrower than they would give wherever soft and stiff ones both take part. A cross-section is for direct capture by many phonons alone, into one final structure, and is the coefficient over √(3kT/m), with the density-of-states mass. It leaves out capture through excited or hydrogen-like states, other vibrations, Auger capture and light, so a real one can be far larger. The carrier is taken to be in its band, though many oxides trap holes by themselves. A host's atom between the sites, with an empty site beside it, has sometimes just swung aside by about 1 Å, with its bonds whole. A small v is a vacancy.", "notes_with_values_in_HSE06_unless_they_name_another_method": ["In this host HSE06 traps a hole with no defect, about 0.11 eV from its band's edge. So a defect binds one only by as much as its level is deeper than that.", "Some of these results are doubtful; see the notes after them."], "band_gap_eV": {"HSE06": 5.72, "DD-r²SCAN": 6.58, "HISS": 6.58, "r²SCAN": 4.59}, "level_above_valence_band_eV": {"HSE06": 1.6, "DD-r²SCAN": 1.81, "HISS": 2.13, "r²SCAN": 0.52}, "distance_between_the_minima_u½Å": {"HSE06": 7.29, "DD-r²SCAN": 7.18, "HISS": 6.82, "r²SCAN": 7.68}, "longest_move_of_an_atom_Å": {"HSE06": 1.2, "DD-r²SCAN": 1.22, "HISS": 1.12, "r²SCAN": 1.34}, "part_of_each_relaxation_energy_from_ions_beyond_the_cell_eV": 0.28, "states": [{"charge": 0, "net_spin_μB": 0, "structure_in_HSE06": "One O lies between the sites, with 1 O at 1.45 Å, 2 Hf at 2.20 to 2.67 Å and 1 Ca at 2.27 Å. One Ca lies on a 7-fold site of Hf, with 7 O at 2.20 to 2.37 Å. A 3-fold site of O is empty, 1.21 Å from the O and 2.17 Å from the Ca. Those two atoms are 2.27 Å apart.", "relaxation_is_a_rough_one_from_an_extended_curve_in": "HSE06, HISS and r²SCAN", "relaxation_energy_eV": {"HSE06": 2.95, "DD-r²SCAN": 2.62, "HISS": 3.53, "r²SCAN": 3.58}, "phonon_energy_meV": {"HSE06": 81, "DD-r²SCAN": 76, "HISS": 88, "r²SCAN": 58}, "Huang_Rhys_factor": {"HSE06": 36.0, "DD-r²SCAN": 34.0, "HISS": 41.0, "r²SCAN": 60.0}}, {"charge": -1, "net_spin_μB": 1, "structure_in_HSE06": "One Ca lies on a 7-fold site of Hf, with 7 O at 2.19 to 2.49 Å.", "relaxation_energy_eV": {"HSE06": 4.14, "DD-r²SCAN": 4.43, "HISS": 4.53, "r²SCAN": 4.11}, "phonon_energy_meV": {"HSE06": 42, "DD-r²SCAN": 43, "HISS": 43, "r²SCAN": 40}, "Huang_Rhys_factor": {"HSE06": 95.0, "DD-r²SCAN": 100.0, "HISS": 100.0, "r²SCAN": 100.0}}], "electron_capture": {"reaction": "Ca_Hf(0) + e⁻ → Ca_Hf(-1)", "centre": "neutral", "energy_released_eV": {"HSE06": 4.12, "DD-r²SCAN": 4.77, "HISS": 4.45, "r²SCAN": 4.07}, "barrier_rests_on_an_extended_curve_in": "HSE06, HISS and r²SCAN", "barrier_on_the_curves_eV": {"HSE06": 0.01, "DD-r²SCAN": 0.04, "HISS": 0.02, "r²SCAN": 0.0}, "Marcus's_barrier_eV": {"HSE06": 0.02, "DD-r²SCAN": 0.11, "HISS": 0.01, "r²SCAN": 0.0}, "emitted_light_eV": {"DD-r²SCAN": 0.34}, "no_cross_section": "No usable electron–phonon coupling was obtained."}, "hole_capture": {"reaction": "Ca_Hf(-1) + h⁺ → Ca_Hf(0)", "centre": "attractive", "energy_released_eV": {"HSE06": 1.6, "DD-r²SCAN": 1.81, "HISS": 2.13, "r²SCAN": 0.52}, "barrier_rests_on_an_extended_curve_in": "DD-r²SCAN and r²SCAN", "Marcus's_barrier_eV": {"HSE06": 0.27, "DD-r²SCAN": 0.21, "HISS": 0.23, "r²SCAN": 0.72}, "absorbed_light_that_frees_the_carrier_eV": {"DD-r²SCAN": 6.24}, "doubts_on_the_cross_section": "The coupling was taken at a minimum beyond the stretch over which the curves follow one orbital, so it may be another orbital's. An attractive centre often captures much faster through its hydrogen-like states.", "direct_multiphonon_cross_section_at_300_K_cm²": {"HSE06": "under 1e-24", "DD-r²SCAN": 3.3e-23, "HISS": "under 1e-24"}, "in_HSE06": {"coupling_eV_per_u½Å": 0.037, "coupling_taken_at": "Ca_Hf(0)", "Sommerfeld_factor_at_300_K": 15.0}}, "agreement_between_methods": {"the_level_lies": {"in the gap's lower half": "HSE06, DD-r²SCAN, HISS and r²SCAN"}, "the_lower_barrier_on_the_curves_is": {"the electron's": "HSE06, DD-r²SCAN, HISS and r²SCAN"}, "the_electron's_capture_is": {"not inverted": "HSE06, HISS and r²SCAN", "inverted": "DD-r²SCAN"}, "the_hole's_capture_is": {"not inverted": "HSE06, DD-r²SCAN, HISS and r²SCAN"}, "range_of_λ_among_the_hybrids_as_percent_of_its_mean": 14}, "atoms_in_HSE06": {"orbital_that_takes_the_carrier": "By Löwdin's projections at x = 0.5 and one k-point, which can make like atoms differ, it has 38% on O2 (mostly p), 30% on O1 (mostly p) and 9% on O12 (mostly p), and 6% on the half of the atoms that is furthest from the defect.", "bonds_and_near_distances_that_change_most_Å_from_0_to_-1": ["O2–O1 1.446 → 3.095", "Hf2–O1 3.350 → 2.066", "Hf3–O1 2.666 → 3.775", "O2–O12 2.78 → 2.32", "Hf1–O1 2.203 → 1.962", "O2–Ca1 2.319 → 2.486", "Hf1–O11 2.128 → 2.277"], "columns": "atom | place at x = 0, in Å from the defect's middle | move to x = 1, in Å | moments at x = 0 and 1, in μB | Bader charges likewise", "nearest_atoms": ["Ca1 | -0.78 -1.19 0.05 | 0.02 0.07 0.01 | 0.00 0.02 | 1.58 1.59", "O1 | 0.36 0.70 0.57 | 0.08 -0.09 -1.19 | 0.00 0.01 | -0.74 -1.35", "O2 | 0.28 -0.08 1.78 | -0.26 -0.28 0.51 | 0.00 0.63 | -0.77 -0.95", "Hf1 | 2.21 1.59 -0.22 | -0.08 -0.03 -0.14 | 0.00 0.00 | 2.76 2.75", "O3 | 1.17 -2.13 0.40 | -0.05 -0.02 0.08 | 0.00 0.02 | -1.36 -1.35", "O4 | -1.50 -2.63 -1.44 | 0.02 0.02 0.01 | 0.00 0.00 | -1.40 -1.40", "O5 | -1.94 -2.67 1.34 | 0.01 -0.01 -0.01 | 0.00 0.00 | -1.40 -1.40", "Hf2 | -0.41 1.19 -2.65 | 0.10 -0.07 0.17 | 0.00 0.00 | 2.73 2.76", "O6 | -1.80 0.09 -1.61 | -0.16 -0.01 -0.01 | 0.00 0.00 | -1.41 -1.41", "O7 | 1.34 2.09 -2.08 | 0.10 0.14 -0.19 | 0.00 0.00 | -1.38 -1.36", "O8 | -2.38 0.15 1.18 | 0.01 0.02 0.00 | 0.00 0.01 | -1.41 -1.41", "O9 | 1.05 3.19 0.33 | -0.05 -0.07 0.02 | 0.00 0.00 | -1.35 -1.36", "Hf3 | -1.22 1.19 2.67 | -0.05 0.01 0.03 | 0.00 0.00 | 2.78 2.76", "O10 | 2.90 0.08 1.09 | -0.08 0.01 -0.01 | 0.00 0.00 | -1.39 -1.41", "O11 | 3.29 2.60 1.31 | 0.00 0.01 -0.01 | 0.00 0.00 | -1.40 -1.41", "O12 | -0.38 0.37 4.45 | 0.02 0.00 0.01 | 0.00 0.27 | -1.37 -1.21"]}, "curves_in_HSE06": {"columns": "x | Q in u½Å | the cell's energy in eV above its own minimum, of Ca_Hf(0) | of Ca_Hf(-1). Brackets mark a point that the curve leaves out, as one charge's electrons are changing their state there or before it, and a dash one that wasn't obtained.", "points": ["-0.21 | -1.54 | 2.651 | –", "-0.17 | -1.21 | 1.442 | –", "-0.12 | -0.86 | 0.629 | (4.920)", "-0.08 | -0.57 | 0.253 | (4.497)", "0.00 | 0.00 | 0.000 | (3.860)", "0.10 | 0.73 | 0.259 | 2.832", "0.20 | 1.46 | 0.805 | 1.894", "0.30 | 2.19 | 1.398 | 1.311", "0.40 | 2.92 | 1.898 | 0.984", "0.50 | 3.65 | 2.236 | 0.789", "0.60 | 4.38 | 2.393 | 0.634", "0.70 | 5.11 | (2.395) | 0.461", "0.80 | 5.84 | (2.299) | 0.263", "0.90 | 6.56 | (2.192) | 0.082", "1.00 | 7.29 | (2.155) | 0.000", "1.14 | 8.30 | (2.420) | 0.253", "1.20 | 8.79 | (2.794) | 0.637", "1.29 | 9.37 | (3.585) | 1.451", "1.36 | 9.91 | (4.765) | 2.659"]}, "host_crystal": {"primitive_cell_Å": ["5.1136 0.0000 -0.0068", "0.0000 5.1816 0.0000", "-0.8647 0.0000 5.2237"], "supercell_matrix": [[-1, 2, -1], [1, 2, 1], [2, -1, -1]], "nearest_image_Å": 12.4, "means_over_directions_in_r²SCAN": {"optical_permittivity": 4.55, "static_permittivity": 17.6, "mean_longitudinal_optical_phonon_meV": 83}, "masses_of_one_band_and_valley_in_HSE06": {"electron": {"density_of_states": 1.6, "harmonic_mean": 1.3}, "hole": {"density_of_states": 3.1, "harmonic_mean": 2.7}}}, "notes_on_the_results": {"notes_with_values_in_HSE06_unless_they_name_another_method": ["At the other charge's structure Ca_Hf(0) has a lower electronic state than the one whose values are given: by 0.95 eV in DD-r²SCAN (net spin 2 μB).", "This Ca_Hf(-1) lies 0.04 eV above the lowest that was found at that charge. The level between the two charges' lowest states is at 1.57 eV from the valence band's edge.", "Ca_Hf(-1) is never the lowest charge (a negative U), by at least 0.33 eV: 0 and -2 are equal at 1.24 eV from the valence band's edge.", "In HSE06, HISS and r²SCAN the carrier changes its orbital on the defect between the minima. The curves keep to one orbital, so barriers beyond that change are less sure.", "In HSE06, HISS and r²SCAN an atom moves by over 0.6 Å, so one straight vibration describes the change only roughly.", "In DD-r²SCAN the carrier moves to other atoms on the way to the conduction band, and the curves follow it. Its first orbital might give a lower barrier.", "In DD-r²SCAN the relaxation energy of Ca_Hf(0) is from a calculated point that the curves leave out, where the carrier has partly spread. The extended curve passes above it, at 2.92 eV, since the spreading lowers that point and the extension can overshoot, so the hole's barrier is rough.", "In DD-r²SCAN a curve has a hump between the minima, so the straight line is a poor path, and its barriers, phonon energies and cross-sections may be far off.", "In r²SCAN an atom ended over 0.25 Å from its start, so the values are for another structure than HSE06's."]}, "run_times": ["HSE06 relaxation and search for lower electronic states in our DFT code, 3 runs (144 atoms): 38 to 71 s each on one H200.", "HSE06 in our DFT code: both charges' relaxations, the points of both curves, and the searches for lower electronic states (144 atoms): 586 s on one H200.", "HSE06 relaxation of the perfect supercell, and band edges in the primitive cell, in our DFT code (144 atoms): 19 s on one H200.", "HSE06 electron–phonon couplings with the band edges in our DFT code (144 atoms): 73 s on one H200.", "DD-r²SCAN in our DFT code: both charges' relaxations, the points of both curves, and the searches for lower electronic states (144 atoms): 527 s on one H200.", "DD-r²SCAN relaxation of the perfect supercell, and band edges in the primitive cell, in our DFT code (144 atoms): 17 s on one H200.", "HISS in our DFT code: both charges' relaxations, the points of both curves, and the searches for lower electronic states (144 atoms): 522 s on one H200.", "HISS relaxation of the perfect supercell, and band edges in the primitive cell, in our DFT code (144 atoms): 49 s on one H200.", "r²SCAN in our DFT code: both charges' relaxations, the points of both curves, and the searches for lower electronic states (144 atoms): 1,721 s on 32 vCPUs (AMD EPYC).", "r²SCAN relaxation of the perfect supercell, and band edges in the primitive cell, in our DFT code (144 atoms): 20 s on 32 vCPUs (AMD EPYC)."]}